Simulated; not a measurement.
{"formula": "Ca6Si2NF", "space_group": "Fm-3m", "property": "electronic permittivity and Born charges", "method": {"name": "HSE06 perturbation theory, with the ions held, on the structure from r²SCAN", "program": "dft", "known_error": "In our tests of HSE06 on 19 crystals without moments, the electronic permittivity was typically 2% from the measured one, and at worst 35% too low."}, "notes": ["The indices and the reflectance, at normal incidence, hold well below the gap and above the vibrations, and the polarisability is by Clausius and Mossotti's relation.", "Tensors have x along a and y in the plane of a and b, and a Born tensor is that of the atom at its site's listed position, with a row for each direction of the field."], "caution": "Some of these results are doubtful; see the notes after them.", "values": {"electronic_permittivity": 11.6, "refractive_index": 3.4, "principal_refractive_indices": [3.405, 3.405, 3.405], "birefringence": 0.0, "reflectance_below_the_gap": 0.298, "electronic_polarisability_Å3_per_formula_unit": 40.2, "electronic_permittivity_tensor": [[11.6, 0, 0], [0, 11.6, 0], [0, 0, 11.6]], "born_charges_e": [{"site": "Ca", "mean": 2.23, "tensor": [[1.61, 0, 0], [0, 2.55, 0], [0, 0, 2.55]]}, {"site": "Si", "mean": -3.69}, {"site": "N", "mean": -3.61}, {"site": "F", "mean": -2.41}]}, "structure": {"cell": {"a": 9.524}, "sites": [["Ca", "24e", 0.2426, 0, 0], ["Si", "8c", 0.25, 0.25, 0.25], ["N", "4a", 0, 0, 0], ["F", "4b", 0.5, 0.5, 0.5]], "relaxed_in": "r²SCAN", "starting_structure": "a calculated one from the Alexandria database"}, "ground_state": {"method": "r²SCAN", "program": "dft", "energy_above_hull_meV_per_atom": 0, "magnetic_order": "none"}, "notes_on_the_results": {"notes": ["Where the gap without exact exchange is narrow or closed, as it is here, HSE06's electronic permittivity can be far off.", "The structure's stability wasn't tested in HSE06. In r²SCAN a vibration at Γ is imaginary, at 57i cm⁻¹.", "The remaining notes are on the crystal's structure and ground state.", "In r²SCAN, a gap as narrow as this crystal's is often half the real one, or less."]}, "run_times": {"this_property": ["HSE06 single point (10 atoms, 4×4×4 k-mesh): 11 s on 16 vCPUs (AMD EPYC).", "HSE06 DFPT permittivity and Born charges with their ground state (10 atoms, 4×4×4 k-mesh, 8×8×8 non-uniform k-mesh for the field's response in a reduced basis, 3×3×3 k-mesh for the exact exchange in that response): 4.3 min on 32 vCPUs (AMD EPYC).", "Together these used 2.4 vCPU-hours."]}}